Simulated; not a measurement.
{"formula": "MgSnAsP", "space_group": "Cc", "property": "Seebeck coefficient against doping and temperature", "of": {"carriers": "electrons"}, "method": {"name": "Boltzmann equation at a constant relaxation time, on r²SCAN's bands with spin–orbit coupling and without rVV10", "program": "The DFT code and BoltzTraP2 26.3.1", "known_error": "In our only tests with gaps over 1 eV in r²SCAN, on three oxides and TiCoSb, whose gaps reach 2.2 eV, it fell short of all 14 measured coefficients, typically by a third."}, "notes": ["BoltzTraP2 interpolated the bands from 430 k-points that symmetry leaves distinct, and misses further points near the edges by about 1 meV.", "Each mass is that of one parabolic band with as many electrons and the same conductivity or Seebeck coefficient.", "The values without an axis are for grains of all orientations side by side. In so low a symmetry the axes are the conductivity's principal ones, which are found anew at each doping and temperature.", "While one sign of carrier conducts, the coefficient depends on how the relaxation time changes with energy, and not on its length. The second set of values has scattering in proportion to the density of states, which in doped crystals missed measurements by more, nearly always falling short, and sometimes had the wrong sign.", "Doping only moves the Fermi level in the static crystal's bands, which is crude at 10²¹ per cm³. Phonon drag and polarons are left out, and whether the crystal can be so doped or so heated isn't calculated.", "The remaining notes are on the crystal's structure and ground state.", "The gap in r²SCAN+rVV10 is typically 20 to 30% too narrow, by our tests."], "caution": "Some of these results are doubtful; see the notes after them.", "structure": {"cell": {"a": 8.455, "b": 8.457, "c": 7.181, "beta": 125.78}, "sites": [["Mg", "4a", 0, 0.1332, 0], ["Sn", "4a", 0.0102, 0.3784, 0.5001], ["As", "4a", 0.131, 0.1234, 0.7495], ["P", "4a", 0.1301, 0.3782, 0.2507]], "relaxed_in": "r²SCAN+rVV10", "starting_structure": "a calculated one from the Open Quantum Materials Database"}, "values": {"net_doping_per_cm3": [1e+18, 1e+19, 1e+20, 1e+21], "seebeck_coefficient_microvolt_per_K": {"300 K": [-241, -88, -69, null], "600 K": [-346, -176, -138, -105], "900 K": [-477, -300, -208, -138]}, "seebeck_coefficient_with_scattering_by_density_of_states_microvolt_per_K": {"300 K": [-189, -47, 60, null], "600 K": [-274, -98, 29, 39], "900 K": [-350, -163, -16, 59]}, "seebeck_coefficient_by_axis_microvolt_per_K": {"best conducting": {"300 K": [-241, -88, -68, null], "600 K": [-346, -175, -139, -110], "900 K": [-477, -300, -212, -144]}, "second": {"300 K": [-242, -88, -70, null], "600 K": [-348, -178, -141, -109], "900 K": [-482, -305, -214, -145]}, "third": {"300 K": [-241, -87, -68, null], "600 K": [-346, -175, -132, -93], "900 K": [-472, -293, -195, -122]}}, "conductivity_over_relaxation_time_1e18_per_ohm_m_s": {"300 K": [0.19, 1.7, 9.9, null], "600 K": [0.16, 1.5, 8.8, 50], "900 K": [0.11, 1.1, 7.3, 44]}, "conductivity_over_relaxation_time_by_axis_1e18_per_ohm_m_s": {"best conducting": {"300 K": [0.2, 1.8, 10, null], "600 K": [0.17, 1.6, 9.3, 54], "900 K": [0.12, 1.1, 7.8, 49]}, "second": {"300 K": [0.19, 1.7, 10, null], "600 K": [0.16, 1.5, 9.0, 52], "900 K": [0.11, 1.1, 7.5, 47]}, "third": {"300 K": [0.18, 1.6, 9.1, null], "600 K": [0.15, 1.4, 8.1, 42], "900 K": [0.11, 0.98, 6.6, 37]}}, "undoped_seebeck_coefficient_microvolt_per_K": {"900 K": -426}, "undoped_seebeck_coefficient_with_scattering_by_density_of_states_microvolt_per_K": {"900 K": -751}, "undoped_seebeck_coefficient_by_axis_microvolt_per_K": {"best conducting": {"900 K": -310}, "second": {"900 K": -468}, "third": {"900 K": -530}}, "undoped_conductivity_over_relaxation_time_1e18_per_ohm_m_s": {"900 K": 0.00098}, "undoped_conductivity_over_relaxation_time_by_axis_1e18_per_ohm_m_s": {"best conducting": {"900 K": 0.0011}, "second": {"900 K": 0.00096}, "third": {"900 K": 0.00086}}, "undoped_carriers_of_each_sign_per_cm3": {"900 K": 6500000000000000.0}, "fermi_level_above_the_conduction_band_bottom_eV": {"300 K": [0.0, 0.11, 0.34, null], "600 K": [-0.07, 0.08, 0.29, 0.49], "900 K": [-0.19, 0.0, 0.21, 0.45]}, "conductivity_mass_in_electron_masses": {"300 K": [0.15, 0.17, 0.29, null], "600 K": [0.17, 0.19, 0.32, 0.57], "900 K": [0.25, 0.27, 0.39, 0.64]}, "seebeck_mass_in_electron_masses": {"300 K": [0.14, 0.14, 0.51, null], "600 K": [0.16, 0.18, 0.58, 1.9], "900 K": [0.29, 0.34, 0.74, 1.8]}, "highest_power_factor_over_relaxation_time_1e10_W_per_m_K2_s": {"300 K": 18, "600 K": 55, "900 K": 85}, "doping_at_that_power_factor_per_cm3": {"300 K": 8e+20, "600 K": 1e+21, "900 K": 1e+21}, "seebeck_coefficient_at_that_power_factor_microvolt_per_K": {"300 K": -63, "600 K": -105, "900 K": -138}, "with_a_coefficient_of_at_least_100_microvolt_per_K": {"highest_power_factor_over_relaxation_time_1e10_W_per_m_K2_s": {"300 K": 1.4}, "doping_at_that_power_factor_per_cm3": {"300 K": 4e+18}, "seebeck_coefficient_at_that_power_factor_microvolt_per_K": {"300 K": -137}}, "gap_of_these_bands_eV": 1.36}, "ground_state": {"method": "r²SCAN+rVV10", "program": "dft", "energy_above_hull_meV_per_atom": 2, "magnetic_order": "none"}, "notes_on_the_results": {"notes": ["The bands have a gap of 1.36 eV, against a gap of 1.39 eV without spin–orbit coupling.", "Within 0.3 eV of their bottom, the conduction bands have minima at Γ (one valley).", "The undoped values hang on the gap, and the coefficient above all on the assumption that electrons and holes have the same relaxation time. At 900 K they hold only for a perfect crystal, since a real one's defects can outnumber so few carriers. At 300 and 600 K the gap is too wide for the sums to give them.", "A null Seebeck coefficient at one doping is where the Fermi level would lie over 0.5 eV beyond the gap, which wasn't calculated.", "The highest power factor is sought among the dopings of 10¹⁷ to 10²¹ per cm³ that give the coefficient the carriers' own sign, and leave the Fermi level within 0.5 eV of the gap. At 300, 600 and 900 K it is still rising at one of those limits. At 300 K its coefficient is under 100 μV/K in size, so the carriers' own conduction of heat would leave a poor thermoelectric."]}, "run_times": {"this_property": ["r²SCAN single point, 2 runs (8 atoms): 8 s (48 k-points) and 18 s (200 k-points) on 4 vCPUs (AMD EPYC).", "r²SCAN single point with band energies, 2 runs (8 atoms, 48 k-points): 11 s (bands at 20 k-points) and 23 s (bands at 106 k-points) on 4 vCPUs (AMD EPYC).", "r²SCAN+SOC single point with band energies, 4 runs (8 atoms, 48 k-points): from 18 s (bands at 26 k-points) to 39 s (bands at 183 k-points) on 16 vCPUs, summing to 1.8 min.", "BoltzTraP2, band interpolation and Boltzmann transport (8 atoms, 16 bands, 430 irreducible k-points): 32 s on 4 vCPUs (AMD EPYC).", "BoltzTraP2, band interpolation and search for valleys (8 atoms, 16 bands, 430 irreducible k-points): 25 s on 4 vCPUs (AMD EPYC).", "Together these used 37 vCPU-minutes."]}}